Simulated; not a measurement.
{"formula": "MnPd5In2", "space_group": "Fmmm", "property": "electric field gradients and quadrupole couplings", "method": {"name": "r²SCAN", "program": "our DFT code", "known_error": "In our tests on 74 crystals, none a known magnet or with a U, 83 quadrupole couplings lay typically 10% from the measured ones, but small ones can be far off, and in four salts with nearly degenerate d orbitals Fe's Mössbauer splittings were mostly 1.6 to 3 times too large."}, "notes": ["The gradients are for atoms at rest. Vzz is the tensor's principal value of largest size. A coupling is the size of eQVzz/h, for the isotope's tabulated quadrupole moment Q (Stone, IAEA, INDC(NDS)-0833, 2021). A site's number counts its element's sites in the structure's order.", "Spin–orbit coupling is left out, which can move the gradients at and beside In. In our tests it moved some heavy elements' by next to nothing, and Bi's in Bi₂Se₃ by over half.", "The gradients are those of the magnetic state, whose order, uneven filling of the orbitals or slight distortion can give a site a gradient or an asymmetry that the structure's symmetry forbids. Where it makes a site's atoms differ, the largest is given. An NQR line leaves out the hyperfine field of that order, which would split it.", "The remaining notes are on the crystal's structure and ground state.", "r²SCAN can give a metal moments that are too large, or that the real one lacks, and can choose the wrong order."], "caution": "Some of these results are doubtful; see the notes after them.", "structure": {"cell": {"a": 5.99, "b": 7.365, "c": 11.712}, "sites": [["Mn", "4a", 0, 0, 0], ["Pd", "4b", 0, 0, 0.5], ["Pd", "16j", 0.25, 0.25, 0.1228], ["In", "8i", 0, 0, 0.2567]], "relaxed_in": "r²SCAN", "starting_structure": "a calculated one from the Alexandria database"}, "values": {"sites": {"Mn": {"Vzz_1e21_V_per_m2": 1.5, "asymmetry": 0.65, "isotope": "55Mn", "quadrupole_coupling_size_MHz": 12.0, "highest_NQR_line_MHz": 3.36}, "Pd1": {"Vzz_1e21_V_per_m2": -3.5, "asymmetry": 0.47, "isotope": "105Pd", "quadrupole_coupling_size_MHz": 55.9, "highest_NQR_line_MHz": 16.1}, "Pd2": {"Vzz_1e21_V_per_m2": 5.21, "asymmetry": 0.18, "isotope": "105Pd", "quadrupole_coupling_size_MHz": 83.1, "highest_NQR_line_MHz": 24.8}, "In": {"Vzz_1e21_V_per_m2": 3.73, "asymmetry": 0.11, "Vzz_axis": "along a (towards a neighbouring In)", "isotope": "115In", "quadrupole_coupling_size_MHz": 69.7, "highest_NQR_line_MHz": 11.6}}}, "ground_state": {"method": "r²SCAN", "program": "our DFT code", "energy_above_hull_meV_per_atom": 74, "magnetic_order": "antiferromagnetic"}, "notes_on_the_results": {"notes": ["By Löwdin's projections, In's p orbital along the axis of Vzz holds 0.70 electrons, and the two across it 0.77 each on average. These counts move charge from anions to cations, so they compare only between sites with like neighbours, and to about 0.03 electron. In our tests an imbalance of under 0.2 electron followed the gradient poorly.", "The gradient at Pd1 and Pd2 is what is left of large parts that cancel. In our repeats of gradients over 0.3 × 10²¹ V/m² that passed our other checks, our DFT code's and VASP's sizes differed by over a quarter at 3 of 36 sites of Pd and 12 of 55 of Pt.", "At Mn, Pd1 and Pd2, a coarser mesh of k-points may change the gradient by up to a quarter, or by 0.04 × 10²¹ V/m² where it is small.", "The remaining notes are on the crystal's structure and ground state.", "The crystal's relaxation began in space group I4/mmm with 8 atoms in the primitive cell, and didn't keep that symmetry."]}, "run_times": {"this_property": ["Our DFT code, r²SCAN single point with electric field gradients, 2 runs (16 atoms, spin-polarised): 64 s (360 k-points) and 2.1 min (756 k-points) on 16 vCPUs (Intel Xeon).", "Our DFT code, r²SCAN single point (16 atoms, 360 k-points, spin-polarised): 50 s on 16 vCPUs (AMD EPYC).", "Together these used 65 vCPU-minutes."]}}